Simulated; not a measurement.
{"series": "Ions by the loss of tBu from MMe2(tBu), in the gas", "what_changes": "the central atom, M", "about": "These values are gathered from the members' own records, and the series may have further members that aren't given here. A pair of members is compared in the methods that have both. The methods disagree on it if two put it in opposite orders, each by more than any stated margin, and it's otherwise too close to tell if one is within that margin. Signs are counted likewise. A percentage is null where the mean size is within the margin. Agreement between methods doesn't show that they're right.", "quantities": [{"quantity": "the threshold at 0 K of dissociative attachment, with the electron on what is lost, in eV", "methods_and_checks": ["A threshold is the least energy that an electron has to bring for the parts at rest, with no barrier or resonance calculated, and a negative one means that the step gives out energy. Single points in PySCF, in a triple-zeta basis with diffuse functions (quadruple zeta for CCSD(T)), on ωB97X-D3(BJ) structures, with a shared spin–orbit shift and, unless the value is vertical, zero-point energy. A member may never have been made. Each ion has the lowest form that any start reached. Other isomers weren't searched for, and may lie lower. Thresholds of attachment aren't checked against measurements."], "members": [{"member": "e⁻ + BMe2(tBu) → BMe2 + tBu⁻", "ωB97M-V": 4.16, "PBE0-D3(BJ)": 3.98, "r²SCAN-D4": 3.76, "B2GP-PLYP-D3(BJ)": 4.03, "CCSD(T)": 4.05}, {"member": "e⁻ + AlMe2(tBu) → AlMe2 + tBu⁻", "ωB97M-V": 3.18, "PBE0-D3(BJ)": 2.97, "r²SCAN-D4": 2.83, "B2GP-PLYP-D3(BJ)": 3.05, "CCSD(T)": 3.03}, {"member": "e⁻ + GaMe2(tBu) → GaMe2 + tBu⁻", "ωB97M-V": 2.86, "PBE0-D3(BJ)": 2.79, "r²SCAN-D4": 2.65, "B2GP-PLYP-D3(BJ)": 2.89, "CCSD(T)": 2.87}, {"member": "e⁻ + InMe2(tBu) → InMe2 + tBu⁻", "ωB97M-V": 2.35, "PBE0-D3(BJ)": 2.26, "r²SCAN-D4": 2.08, "B2GP-PLYP-D3(BJ)": 2.35, "CCSD(T)": 2.31}, {"member": "e⁻ + SiMe2(tBu) → SiMe2 + tBu⁻", "ωB97M-V": 2.29, "PBE0-D3(BJ)": 2.57, "r²SCAN-D4": 2.53, "B2GP-PLYP-D3(BJ)": 2.45, "CCSD(T)": 2.33}, {"member": "e⁻ + GeMe2(tBu) → GeMe2 + tBu⁻", "note": "GeMe2 keeps 1 imaginary mode, of up to 65i cm⁻¹, which pushing the atoms that way didn't remove.", "ωB97M-V": 1.78, "PBE0-D3(BJ)": 1.93, "r²SCAN-D4": 1.86, "B2GP-PLYP-D3(BJ)": 1.91, "CCSD(T)": 1.82}, {"member": "e⁻ + SnMe2(tBu) → SnMe2 + tBu⁻", "ωB97M-V": 1.41, "PBE0-D3(BJ)": 1.47, "r²SCAN-D4": 1.4, "B2GP-PLYP-D3(BJ)": 1.42, "CCSD(T)": 1.38}, {"member": "e⁻ + PMe2(tBu) → PMe2 + tBu⁻", "ωB97M-V": 2.96, "PBE0-D3(BJ)": 2.84, "r²SCAN-D4": 2.64, "B2GP-PLYP-D3(BJ)": 2.88, "CCSD(T)": 2.89}, {"member": "e⁻ + AsMe2(tBu) → AsMe2 + tBu⁻", "ωB97M-V": 2.57, "PBE0-D3(BJ)": 2.54, "r²SCAN-D4": 2.36, "B2GP-PLYP-D3(BJ)": 2.57, "CCSD(T)": 2.54}, {"member": "e⁻ + SbMe2(tBu) → SbMe2 + tBu⁻", "ωB97M-V": 2.29, "PBE0-D3(BJ)": 2.27, "r²SCAN-D4": 2.09, "B2GP-PLYP-D3(BJ)": 2.3, "CCSD(T)": 2.23}], "agreement": {"margin": 0.05, "all methods": {"on_each_member's_sign": {"agree": 10, "disagree": 0}, "on_each_pair's_order": {"agree": 40, "disagree": 2, "too_close_to_tell": 3}}, "PBE0-D3(BJ) against ωB97M-V": {"on_each_member's_sign": {"agree": 10, "disagree": 0}, "on_each_pair's_order": {"agree": 40, "disagree": 1, "too_close_to_tell": 4}, "mean_difference": -0.023, "mean_absolute_difference_as_percent_of_the_mean_size": 4.7, "mean_absolute_difference_in_changes_between_members_as_percent_of_their_mean_size": 19.8}, "r²SCAN-D4 against ωB97M-V": {"on_each_member's_sign": {"agree": 10, "disagree": 0}, "on_each_pair's_order": {"agree": 40, "disagree": 2, "too_close_to_tell": 3}, "mean_difference": -0.165, "mean_absolute_difference_as_percent_of_the_mean_size": 8.9, "mean_absolute_difference_in_changes_between_members_as_percent_of_their_mean_size": 26.4}, "B2GP-PLYP-D3(BJ) against ωB97M-V": {"on_each_member's_sign": {"agree": 10, "disagree": 0}, "on_each_pair's_order": {"agree": 41, "disagree": 1, "too_close_to_tell": 3}, "mean_difference": 0.0, "mean_absolute_difference_as_percent_of_the_mean_size": 2.6, "mean_absolute_difference_in_changes_between_members_as_percent_of_their_mean_size": 12.6}, "CCSD(T) against ωB97M-V": {"on_each_member's_sign": {"agree": 10, "disagree": 0}, "on_each_pair's_order": {"agree": 42, "disagree": 0, "too_close_to_tell": 3}, "mean_difference": -0.04, "mean_absolute_difference_as_percent_of_the_mean_size": 2.2, "mean_absolute_difference_in_changes_between_members_as_percent_of_their_mean_size": 8.2}}}, {"quantity": "the threshold at 0 K of dissociative ionisation, in eV", "methods_and_checks": ["A threshold is the least energy that an electron has to bring for the parts at rest, with no barrier or resonance calculated, and a negative one means that the step gives out energy. Single points in PySCF, in a triple-zeta basis with diffuse functions (quadruple zeta for CCSD(T)), on ωB97X-D3(BJ) structures, with a shared spin–orbit shift and, unless the value is vertical, zero-point energy. A member may never have been made. Each ion has the lowest form that any start reached. Other isomers weren't searched for, and may lie lower. The check that follows covers only the members that are marked as within it. On 16 measured thresholds of dissociative ionisation (of halomethanes, three hydrides and three carbonyls), ωB97M-V is off by a mean of 0.25 eV (2.1%), which passes the limit of 3% that was set beforehand, as do its trends."], "members": [{"member": "e⁻ + BMe2(tBu) → BMe2⁺ + tBu + 2 e⁻", "ωB97M-V": 9.89, "PBE0-D3(BJ)": 9.81, "r²SCAN-D4": 9.64, "B2GP-PLYP-D3(BJ)": 9.88, "CCSD(T)": 10.11}, {"member": "e⁻ + AlMe2(tBu) → AlMe2⁺ + tBu + 2 e⁻", "ωB97M-V": 9.03, "PBE0-D3(BJ)": 8.92, "r²SCAN-D4": 8.86, "B2GP-PLYP-D3(BJ)": 9.01, "CCSD(T)": 9.19}, {"member": "e⁻ + GaMe2(tBu) → GaMe2⁺ + tBu + 2 e⁻", "ωB97M-V": 8.61, "PBE0-D3(BJ)": 8.46, "r²SCAN-D4": 8.42, "B2GP-PLYP-D3(BJ)": 8.62, "CCSD(T)": 8.81}, {"member": "e⁻ + InMe2(tBu) → InMe2⁺ + tBu + 2 e⁻", "ωB97M-V": 8.02, "PBE0-D3(BJ)": 7.82, "r²SCAN-D4": 7.75, "B2GP-PLYP-D3(BJ)": 7.99, "CCSD(T)": 8.15}, {"member": "e⁻ + SiMe2(tBu) → SiMe2⁺ + tBu + 2 e⁻", "ωB97M-V": 9.89, "PBE0-D3(BJ)": 9.89, "r²SCAN-D4": 9.78, "B2GP-PLYP-D3(BJ)": 9.95, "CCSD(T)": 10.16}, {"member": "e⁻ + GeMe2(tBu) → GeMe2⁺ + tBu + 2 e⁻", "ωB97M-V": 9.49, "PBE0-D3(BJ)": 9.42, "r²SCAN-D4": 9.36, "B2GP-PLYP-D3(BJ)": 9.57, "CCSD(T)": 9.76}, {"member": "e⁻ + SnMe2(tBu) → SnMe2⁺ + tBu + 2 e⁻", "ωB97M-V": 8.93, "PBE0-D3(BJ)": 8.8, "r²SCAN-D4": 8.72, "B2GP-PLYP-D3(BJ)": 8.94, "CCSD(T)": 9.13}, {"member": "e⁻ + PMe2(tBu) → PMe2⁺ + tBu + 2 e⁻", "ωB97M-V": 10.58, "PBE0-D3(BJ)": 10.58, "r²SCAN-D4": 10.45, "B2GP-PLYP-D3(BJ)": 10.65, "CCSD(T)": 10.82}, {"member": "e⁻ + AsMe2(tBu) → AsMe2⁺ + tBu + 2 e⁻", "ωB97M-V": 10.2, "PBE0-D3(BJ)": 10.16, "r²SCAN-D4": 10.09, "B2GP-PLYP-D3(BJ)": 10.26, "CCSD(T)": 10.39}, {"member": "e⁻ + SbMe2(tBu) → SbMe2⁺ + tBu + 2 e⁻", "ωB97M-V": 9.63, "PBE0-D3(BJ)": 9.55, "r²SCAN-D4": 9.46, "B2GP-PLYP-D3(BJ)": 9.63, "CCSD(T)": 9.71}], "agreement": {"margin": 0.05, "all methods": {"on_each_member's_sign": {"agree": 10, "disagree": 0}, "on_each_pair's_order": {"agree": 43, "disagree": 0, "too_close_to_tell": 2}}, "PBE0-D3(BJ) against ωB97M-V": {"on_each_member's_sign": {"agree": 10, "disagree": 0}, "on_each_pair's_order": {"agree": 44, "disagree": 0, "too_close_to_tell": 1}, "mean_difference": -0.086, "mean_absolute_difference_as_percent_of_the_mean_size": 0.9, "mean_absolute_difference_in_changes_between_members_as_percent_of_their_mean_size": 8.2}, "r²SCAN-D4 against ωB97M-V": {"on_each_member's_sign": {"agree": 10, "disagree": 0}, "on_each_pair's_order": {"agree": 44, "disagree": 0, "too_close_to_tell": 1}, "mean_difference": -0.174, "mean_absolute_difference_as_percent_of_the_mean_size": 1.8, "mean_absolute_difference_in_changes_between_members_as_percent_of_their_mean_size": 7.2}, "B2GP-PLYP-D3(BJ) against ωB97M-V": {"on_each_member's_sign": {"agree": 10, "disagree": 0}, "on_each_pair's_order": {"agree": 44, "disagree": 0, "too_close_to_tell": 1}, "mean_difference": 0.023, "mean_absolute_difference_as_percent_of_the_mean_size": 0.4, "mean_absolute_difference_in_changes_between_members_as_percent_of_their_mean_size": 5.2}, "CCSD(T) against ωB97M-V": {"on_each_member's_sign": {"agree": 10, "disagree": 0}, "on_each_pair's_order": {"agree": 43, "disagree": 0, "too_close_to_tell": 2}, "mean_difference": 0.196, "mean_absolute_difference_as_percent_of_the_mean_size": 2.1, "mean_absolute_difference_in_changes_between_members_as_percent_of_their_mean_size": 7.6}}}, {"quantity": "the threshold at 0 K of dissociative attachment, with the electron on what remains, in eV", "methods_and_checks": ["A threshold is the least energy that an electron has to bring for the parts at rest, with no barrier or resonance calculated, and a negative one means that the step gives out energy. Single points in PySCF, in a triple-zeta basis with diffuse functions (quadruple zeta for CCSD(T)), on ωB97X-D3(BJ) structures, with a shared spin–orbit shift and, unless the value is vertical, zero-point energy. A member may never have been made. Each ion has the lowest form that any start reached. Other isomers weren't searched for, and may lie lower. Thresholds of attachment aren't checked against measurements."], "members": [{"member": "e⁻ + BMe2(tBu) → BMe2⁻ + tBu", "ωB97M-V": 3.97, "PBE0-D3(BJ)": 3.85, "r²SCAN-D4": 3.68, "B2GP-PLYP-D3(BJ)": 3.93, "CCSD(T)": 3.87}, {"member": "e⁻ + AlMe2(tBu) → AlMe2⁻ + tBu", "ωB97M-V": 2.11, "PBE0-D3(BJ)": 1.95, "r²SCAN-D4": 1.88, "B2GP-PLYP-D3(BJ)": 2.1, "CCSD(T)": 2.03}, {"member": "e⁻ + GaMe2(tBu) → GaMe2⁻ + tBu", "ωB97M-V": 1.75, "PBE0-D3(BJ)": 1.66, "r²SCAN-D4": 1.54, "B2GP-PLYP-D3(BJ)": 1.81, "CCSD(T)": 1.81}, {"member": "e⁻ + InMe2(tBu) → InMe2⁻ + tBu", "ωB97M-V": 0.98, "PBE0-D3(BJ)": 0.86, "r²SCAN-D4": 0.68, "B2GP-PLYP-D3(BJ)": 0.97, "CCSD(T)": 0.98}, {"member": "e⁻ + SiMe2(tBu) → SiMe2⁻ + tBu", "ωB97M-V": 1.83, "PBE0-D3(BJ)": 1.78, "r²SCAN-D4": 1.64, "B2GP-PLYP-D3(BJ)": 1.9, "CCSD(T)": 1.87}, {"member": "e⁻ + GeMe2(tBu) → GeMe2⁻ + tBu", "ωB97M-V": 1.18, "PBE0-D3(BJ)": 1.11, "r²SCAN-D4": 0.94, "B2GP-PLYP-D3(BJ)": 1.27, "CCSD(T)": 1.27}, {"member": "e⁻ + SnMe2(tBu) → SnMe2⁻ + tBu", "ωB97M-V": 0.56, "PBE0-D3(BJ)": 0.45, "r²SCAN-D4": 0.28, "B2GP-PLYP-D3(BJ)": 0.57, "CCSD(T)": 0.6}, {"member": "e⁻ + PMe2(tBu) → PMe2⁻ + tBu", "ωB97M-V": 2.22, "PBE0-D3(BJ)": 2.13, "r²SCAN-D4": 1.95, "B2GP-PLYP-D3(BJ)": 2.23, "CCSD(T)": 2.25}, {"member": "e⁻ + AsMe2(tBu) → AsMe2⁻ + tBu", "ωB97M-V": 1.79, "PBE0-D3(BJ)": 1.73, "r²SCAN-D4": 1.56, "B2GP-PLYP-D3(BJ)": 1.83, "CCSD(T)": 1.82}, {"member": "e⁻ + SbMe2(tBu) → SbMe2⁻ + tBu", "ωB97M-V": 1.31, "PBE0-D3(BJ)": 1.25, "r²SCAN-D4": 1.09, "B2GP-PLYP-D3(BJ)": 1.36, "CCSD(T)": 1.32}], "agreement": {"margin": 0.05, "all methods": {"on_each_member's_sign": {"agree": 10, "disagree": 0}, "on_each_pair's_order": {"agree": 42, "disagree": 0, "too_close_to_tell": 3}}, "PBE0-D3(BJ) against ωB97M-V": {"on_each_member's_sign": {"agree": 10, "disagree": 0}, "on_each_pair's_order": {"agree": 43, "disagree": 0, "too_close_to_tell": 2}, "mean_difference": -0.093, "mean_absolute_difference_as_percent_of_the_mean_size": 5.3, "mean_absolute_difference_in_changes_between_members_as_percent_of_their_mean_size": 4.0}, "r²SCAN-D4 against ωB97M-V": {"on_each_member's_sign": {"agree": 10, "disagree": 0}, "on_each_pair's_order": {"agree": 43, "disagree": 0, "too_close_to_tell": 2}, "mean_difference": -0.246, "mean_absolute_difference_as_percent_of_the_mean_size": 13.9, "mean_absolute_difference_in_changes_between_members_as_percent_of_their_mean_size": 4.3}, "B2GP-PLYP-D3(BJ) against ωB97M-V": {"on_each_member's_sign": {"agree": 10, "disagree": 0}, "on_each_pair's_order": {"agree": 43, "disagree": 0, "too_close_to_tell": 2}, "mean_difference": 0.027, "mean_absolute_difference_as_percent_of_the_mean_size": 2.2, "mean_absolute_difference_in_changes_between_members_as_percent_of_their_mean_size": 4.9}, "CCSD(T) against ωB97M-V": {"on_each_member's_sign": {"agree": 10, "disagree": 0}, "on_each_pair's_order": {"agree": 42, "disagree": 0, "too_close_to_tell": 3}, "mean_difference": 0.012, "mean_absolute_difference_as_percent_of_the_mean_size": 2.7, "mean_absolute_difference_in_changes_between_members_as_percent_of_their_mean_size": 6.5}}}]}